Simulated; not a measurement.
{"formula": "C18H15CrNO3", "space_group": "P-1", "property": "point defect", "of": {"defect": "C vacancy", "site": ["C", "2i", 0.0058, 0.1729, 0.9147]}, "method": {"name": "HSE06 supercell at one k-point, with the atoms held where r²SCAN+rVV10 left them after a search in PBEsol, and corrected for its size", "program": "VASP 6.6.1, with our DFT code for the band gap and the permittivities, and pydefect 0.10.1 for the correction"}, "notes": ["Only the nearest neighbours are listed, so longer bonds may be left out.", "The remaining notes are on the crystal's structure and ground state.", "In a crystal of molecules, the gap in r²SCAN+rVV10 was typically 35 to 45% narrower than by G₀W₀ in our tests."], "caution": "Some of these results are doubtful; see the notes after them.", "structure": {"cell": {"a": 7.853, "b": 10.054, "c": 10.762, "alpha": 92.39, "beta": 110.73, "gamma": 107.06}, "sites": [["N", "2i", 0.0404, 0.3791, 0.2054], ["H", "2i", 0.0699, 0.9368, 0.4097], ["H", "2i", 0.0721, 0.1541, 1.0163], ["H", "2i", 0.1019, 0.6754, 0.0205], ["H", "2i", 0.0969, 0.0255, 0.8231], ["H", "2i", 0.117, 0.8557, 0.6132], ["H", "2i", 0.1569, 0.3247, 0.576], ["H", "2i", 0.1826, 0.8096, 0.8476], ["H", "2i", 0.2481, 0.7647, 0.449], ["H", "2i", 0.2201, 0.5085, 0.0619], ["H", "2i", 0.2597, 0.559, 0.7944], ["H", "2i", 0.2844, 0.3914, 0.8501], ["H", "2i", 0.35, 0.5381, 0.519], ["H", "2i", 0.4333, 0.6547, 0.3543], ["H", "2i", 0.4261, 0.6616, 0.1187], ["H", "2i", 0.4201, 0.3746, 0.2122], ["Cr", "2i", 0.292, 0.9383, 0.2351], ["C", "2i", 0.0058, 0.1729, 0.9147], ["C", "2i", 0.0201, 0.1004, 0.8066], ["C", "2i", 0.0285, 0.7603, 0.6321], ["C", "2i", 0.0636, 0.7353, 0.7633], ["C", "2i", 0.0733, 0.8768, 0.3253], ["C", "2i", 0.0955, 0.7295, 0.1069], ["C", "2i", 0.1221, 0.3393, 0.4718], ["C", "2i", 0.1744, 0.7801, 0.3476], ["C", "2i", 0.1859, 0.4744, 0.3056], ["C", "2i", 0.1878, 0.7059, 0.238], ["C", "2i", 0.2308, 0.4587, 0.4404], ["C", "2i", 0.3004, 0.6036, 0.2661], ["C", "2i", 0.359, 0.0306, 0.1084], ["C", "2i", 0.3459, 0.4902, 0.82], ["C", "2i", 0.3534, 0.5651, 0.1482], ["C", "2i", 0.3786, 0.1107, 0.3365], ["C", "2i", 0.468, 0.075, 0.6944], ["C", "2i", 0.4789, 0.4748, 0.1829], ["O", "2i", 0.3164, 0.0875, 0.6493], ["O", "2i", 0.4058, 0.0954, 0.0324], ["O", "2i", 0.434, 0.2221, 0.4]], "relaxed_in": "r²SCAN+rVV10", "starting_structure": "a measured one from the Crystallography Open Database"}, "values": {"host_band_gap_eV": 3.98, "stable_charges": [0, -1, -2], "transition_levels": [{"charges": "0/-1", "above_valence_band_eV": 3.49, "below_conduction_band_eV": 0.49}, {"charges": "-1/-2", "above_valence_band_eV": 3.6, "below_conduction_band_eV": 0.37}]}, "ground_state": {"method": "r²SCAN+rVV10", "program": "our DFT code", "energy_above_hull_meV_per_atom": 273, "magnetic_order": "none"}, "notes_on_the_results": {"notes": ["Charges from +2 to −2 were calculated, in a supercell of 152 atoms whose images lie 10.8 Å apart. There, at one mean-value k-point, away from Γ, VASP relaxed twelve defect structures with PBEsol, and then, with r²SCAN+rVV10, the best at each charge that the defect held. A relaxation stops, often at its first step in the second functional, once it is predicted to gain under 4 meV more in the first or 8 meV in the second, and that gain is counted. One that runs out of steps may have up to 50 meV left. The size correction (after Kumagai and Oba) uses a static permittivity of 3.2 to 3.6 by axis. Of two sites it is on the one that is lowest at a charge of 0, by 1.02 eV in PBEsol. Its other charges were started only there, and on another site its levels may differ. Of the 18 sites that C has, only three were calculated.", "VASP then ran HSE06 on three of the defect's structures and on the perfect cell, with the atoms held. Those are the states that were stable in r²SCAN or might become so, and the hybrid hasn't tested any other charge. The valence-band top is the perfect cell's highest level, moved by r²SCAN's step from its k-point to the true top, and the gap of 4.0 eV is HSE06's by our DFT code.", "As the Fermi level rises through the gap, the defect's charge goes from 0 to −1, then −2. (0/−1) lies 3.49 eV above the valence-band top and 0.49 eV below the conduction-band bottom. (−1/−2) lies 3.60 eV above the valence-band top and 0.37 eV below the conduction-band bottom. No positive state was found to be stable in the gap.", "Counting from the valence-band top, the study from r²SCAN+rVV10's energies, in the same gap, has (0/−1) at 3.24 eV; (−1/−2) at 3.51 eV.", "At a charge of 0, one H atom nearby moves 1.6 Å, into the empty site, and then has 1 C at 1.09 Å, while one other H atom moves 1.6 Å, and 3 atoms have between them formed 1 C–H bond of 1.09 Å and 1 C–C bond of 1.48 Å. At a charge of −1, with one unpaired electron and 45% of the atoms' spin on one Cr, one H atom nearby moves 2.2 Å, into the empty site, and then has 1 C at 1.12 Å, while one other H atom moves 1.2 Å towards the site, and 3 atoms have between them formed 1 C–H bond of 1.12 Å and 1 C–C bond of 1.52 Å. At a charge of −2, one H atom nearby moves 1.1 Å away from the site, and then has 1 C at 1.13 Å, while 2 other H atoms move 0.8 to 1.0 Å towards the site, and 4 atoms have between them formed 1 C–H bond of 1.13 Å and 1 C–C bond of 1.43 Å.", "At a charge of −1, HSE06 leaves a force of 0.9 eV/Å, net of any in the perfect cell, on an atom, so that state might gain up to some tenths of an eV by relaxing.", "It didn't settle on every site, so a lower one may have been missed.", "The charge −1 is stable by only 0.05 eV, which is within this method's error, so it may not be stable at all. In such a compound of Cr, HSE06's gap may be too wide as well as too narrow, and the levels' depths err with it.", "The remaining notes are on the crystal's structure and ground state.", "Its volume ends 5% smaller than in the measured structure from which it began. The calculation leaves out thermal and zero-point expansion."], "on_the_method": {"known_error": "This sort of defect wasn't checked systematically, but donors' levels deeper than 0.1 eV were 0.3 eV from measured ones on average, and anion vacancies' 0.5 eV."}}, "run_times": {"this_property": ["Our DFT code, r²SCAN single point, 2 runs (76 atoms): 13 s (18 k-points) and 30 s (60 k-points) on 16 vCPUs (Intel Xeon).", "Our DFT code, r²SCAN single point with band energies, 3 runs (76 atoms): from 33 s (18 k-points, bands at 30 k-points) to 82 s (18 k-points, bands at 96 k-points) on 16 vCPUs (Intel Xeon), summing to 2.5 min.", "Our DFT code, HSE06 single point with band energies (76 atoms, 12 k-points, bands at 2 k-points): 4.7 min on 32 vCPUs (Intel Xeon).", "Our DFT code, r²SCAN DFPT Γ-point phonons, permittivity and Born charges with their ground state (76 atoms, 18 k-points, further k-points of its own for the field's response): 5.8 min on 16 vCPUs (Intel Xeon).", "pydefect, finite-size charge corrections, 12 runs: 2 to 3 s each on 4 vCPUs, summing to 29 s.", "Its runs, timed or not, include those on the perfect crystal, and the semilocal search for the defect's structures."]}}